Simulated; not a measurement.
{"formula": "La2Rh2AsPO2", "space_group": "P4mm", "property": "a calculation that gave no result", "of": {"calculation": "magnetocrystalline anisotropy", "settings": {"functional": "r2SCAN", "self-consistent": false}}, "method": {"name": "magnetocrystalline anisotropy, for the crystal as relaxed in r²SCAN", "program": "dft"}, "caution": "The crystal's structure or ground state is in some doubt; see the notes after the results.", "structure": {"cell": {"a": 4.08, "c": 8.586}, "sites": [["La", "1a", 0, 0, 0], ["La", "1b", 0.5, 0.5, 0.284], ["Rh", "2c", 0.5, 0, 0.6535], ["As", "1a", 0, 0, 0.4927], ["P", "1b", 0.5, 0.5, 0.785], ["O", "2c", 0.5, 0, 0.1424]], "relaxed_in": "r²SCAN", "starting_structure": "a calculated one from the Open Quantum Materials Database"}, "ground_state": {"method": "r²SCAN", "program": "dft", "energy_above_hull_meV_per_atom": 0, "magnetic_order": "ferromagnetic", "kind_of_order_is_decided_in_this_method": false}, "notes_on_the_results": {"notes": ["The anisotropy is not settled, since the spins' response to spin–orbit coupling could not be solved.", "The remaining notes are on the crystal's structure and ground state.", "The magnetic order is undecided, since the lowest states are too close to rank with confidence. DFT often gives a metal weak moments that the real one lacks, so this one's may not be real."]}, "run_times": {"this_calculation": ["r²SCAN single point with force-theorem magnetic anisotropy, stopped by an error (8 atoms, 405 k-points, spin-polarised): 44 s on 16 vCPUs (AMD EPYC)."]}}